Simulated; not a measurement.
{"series": "Capture at the levels of O_N in wurtzite AlN", "what_changes": "the charge", "about": "These values are gathered from the members' own records, and the series may have further members that aren't given here. A pair of members is compared in the methods that have both. The methods disagree on it if two put it in opposite orders, each by more than any stated margin, and it's otherwise too close to tell if one is within that margin. Signs are counted likewise. A percentage is null where the mean size is within the margin. Agreement between methods doesn't show that they're right.", "quantities": [{"quantity": "the level above the valence band, in eV", "methods_and_checks": ["DFT, in supercells of 120 to 224 sites, with the screened hybrid HSE06, r²SCAN with 1/ε∞ of exact exchange (DD-r²SCAN), the middle-range hybrid HISS and plain r²SCAN. Each has its own band edges and its own curves, along the line between the two charges' minima. A small v is a vacancy. HSE06's levels passed their lab check, missing 55 measured ones, mostly in Si, Ge and GaN, by 0.13 eV on average (10% of the gap), while HISS's and r²SCAN's failed it. HSE06's differences within a host missed by 0.14 eV, nearly their own mean size, its only three in oxides were about 0.4 eV too shallow, and no gate oxide or silicon nitride was checked."], "members": [{"member": "(+1/0)", "note": "0 is never the stable charge.", "HSE06": 5.31, "DD-r²SCAN": 5.84, "HISS": 5.94, "r²SCAN": 4.7}, {"member": "(0/-1)", "note": "0 is never the stable charge. Its own record has further notes.", "HSE06": 4.95, "DD-r²SCAN": 5.62, "HISS": 5.58, "r²SCAN": 4.52}], "agreement": {"margin": 0.03, "all methods": {"on_each_member's_sign": {"agree": 2, "disagree": 0}, "on_each_pair's_order": {"disagree": 0}}, "DD-r²SCAN against HSE06": {"on_each_member's_sign": {"agree": 2, "disagree": 0}, "on_each_pair's_order": {"disagree": 0}, "mean_difference": 0.6, "mean_absolute_difference_as_percent_of_the_mean_size": 11.7, "mean_absolute_difference_in_changes_between_members_as_percent_of_their_mean_size": 38.9}, "HISS against HSE06": {"on_each_member's_sign": {"agree": 2, "disagree": 0}, "on_each_pair's_order": {"disagree": 0}, "mean_difference": 0.63, "mean_absolute_difference_as_percent_of_the_mean_size": 12.3, "mean_absolute_difference_in_changes_between_members_as_percent_of_their_mean_size": 0.0}, "r²SCAN against HSE06": {"on_each_member's_sign": {"agree": 2, "disagree": 0}, "on_each_pair's_order": {"disagree": 0}, "mean_difference": -0.52, "mean_absolute_difference_as_percent_of_the_mean_size": 10.1, "mean_absolute_difference_in_changes_between_members_as_percent_of_their_mean_size": 50.0}}}, {"quantity": "the mean of the two charges' relaxation energies, in eV", "methods_and_checks": ["DFT, in supercells of 120 to 224 sites, with the screened hybrid HSE06, r²SCAN with 1/ε∞ of exact exchange (DD-r²SCAN), the middle-range hybrid HISS and plain r²SCAN. Each has its own band edges and its own curves, along the line between the two charges' minima. A small v is a vacancy. These missed their lab check: 20 in HSE06, mostly in GaN, were too large by 0.17 eV on average (53% of their mean), as an offset and not a factor, though changes within a host were good to 28%."], "members": [{"member": "(+1/0)", "note": "0 is never the stable charge. HSE06's, DD-r²SCAN's, HISS's and r²SCAN's rest on an extended curve.", "HSE06": 1.34, "DD-r²SCAN": 1.57, "HISS": 1.61, "r²SCAN": 1.38}, {"member": "(0/-1)", "note": "0 is never the stable charge. Its own record has further notes. r²SCAN's rests on an extended curve.", "HSE06": 1.4, "DD-r²SCAN": 1.5, "HISS": 1.56, "r²SCAN": 1.39}], "agreement": {"margin": 0.03, "all methods": {"on_each_member's_sign": {"agree": 2, "disagree": 0}, "on_each_pair's_order": {"agree": 0}}, "DD-r²SCAN against HSE06": {"on_each_member's_sign": {"agree": 2, "disagree": 0}, "on_each_pair's_order": {"agree": 0}, "mean_difference": 0.165, "mean_absolute_difference_as_percent_of_the_mean_size": 12.0, "mean_absolute_difference_in_changes_between_members_as_percent_of_their_mean_size": 216.7}, "HISS against HSE06": {"on_each_member's_sign": {"agree": 2, "disagree": 0}, "on_each_pair's_order": {"agree": 0}, "mean_difference": 0.215, "mean_absolute_difference_as_percent_of_the_mean_size": 15.7, "mean_absolute_difference_in_changes_between_members_as_percent_of_their_mean_size": 183.3}, "r²SCAN against HSE06": {"on_each_member's_sign": {"agree": 2, "disagree": 0}, "on_each_pair's_order": {"agree": 0, "disagree": 0}, "mean_difference": 0.015, "mean_absolute_difference_as_percent_of_the_mean_size": 1.8, "mean_absolute_difference_in_changes_between_members_as_percent_of_their_mean_size": 83.3}}}, {"quantity": "the classical barrier to capturing an electron, in eV, where the level is in the gap and the curves give one under 2.5", "methods_and_checks": ["DFT, in supercells of 120 to 224 sites, with the screened hybrid HSE06, r²SCAN with 1/ε∞ of exact exchange (DD-r²SCAN), the middle-range hybrid HISS and plain r²SCAN. Each has its own band edges and its own curves, along the line between the two charges' minima. A small v is a vacancy. These missed their lab check: half of 16 in HSE06 were 0.12 to 2.3 eV where the measured activation energy is under 0.09, so a high one doesn't show that the real capture is slow."], "members": [{"member": "(+1/0)", "note": "0 is never the stable charge. HSE06's, DD-r²SCAN's, HISS's and r²SCAN's rest on an extended curve.", "DD-r²SCAN": 0.07}, {"member": "(0/-1)", "note": "0 is never the stable charge. Its own record has further notes."}]}]}